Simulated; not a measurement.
{"formula": "NbMnPd14", "space_group": "P4/mmm", "property": "electric field gradients and quadrupole couplings", "method": {"name": "r²SCAN", "program": "our DFT code", "known_error": "In our tests on 74 crystals, none a known magnet or with a U, 83 quadrupole couplings lay typically 10% from the measured ones, but small ones can be far off, and in four salts with nearly degenerate d orbitals Fe's Mössbauer splittings were mostly 1.6 to 3 times too large."}, "notes": ["The gradients are for atoms at rest. Vzz is the tensor's principal value of largest size. A coupling is the size of eQVzz/h, for the isotope's tabulated quadrupole moment Q (Stone, IAEA, INDC(NDS)-0833, 2021). A site's number counts its element's sites in the structure's order.", "The gradients are those of the magnetic state, whose order, uneven filling of the orbitals or slight distortion can give a site a gradient or an asymmetry that the structure's symmetry forbids. Where it makes a site's atoms differ, the largest is given. An NQR line leaves out the hyperfine field of that order, which would split it.", "The remaining notes are on the crystal's structure and ground state.", "r²SCAN can give a metal moments that are too large, or that the real one lacks, and can choose the wrong order."], "caution": "Some of these results are doubtful; see the notes after them.", "values": {"sites": {"Nb": {"Vzz_1e21_V_per_m2": -2.21, "asymmetry": 0.0, "Vzz_axis": "along c", "isotope": "93Nb", "quadrupole_coupling_size_MHz": 17.1, "highest_NQR_line_MHz": 2.85}, "Mn": {"Vzz_1e21_V_per_m2": -0.16, "asymmetry": 0.0, "isotope": "55Mn", "quadrupole_coupling_size_MHz": 1.25, "highest_NQR_line_MHz": 0.375}, "Pd1": {"Vzz_1e21_V_per_m2": -2.25, "asymmetry": 0.0, "isotope": "105Pd", "quadrupole_coupling_size_MHz": 36.0, "highest_NQR_line_MHz": 10.8}, "Pd2": {"Vzz_1e21_V_per_m2": -3.36, "asymmetry": 0.0, "isotope": "105Pd", "quadrupole_coupling_size_MHz": 53.6, "highest_NQR_line_MHz": 16.1}, "Pd3": {"Vzz_1e21_V_per_m2": 0.96, "asymmetry": 0.79, "isotope": "105Pd", "quadrupole_coupling_size_MHz": 15.3, "highest_NQR_line_MHz": 4.2}, "Pd4": {"Vzz_1e21_V_per_m2": 7.71, "asymmetry": 0.51, "isotope": "105Pd", "quadrupole_coupling_size_MHz": 123, "highest_NQR_line_MHz": 35.3}, "Pd5": {"Vzz_1e21_V_per_m2": 5.03, "asymmetry": 0.46, "isotope": "105Pd", "quadrupole_coupling_size_MHz": 80.3, "highest_NQR_line_MHz": 23.2}}}, "structure": {"cell": {"a": 5.554, "c": 7.785}, "sites": [["Nb", "1a", 0, 0, 0], ["Mn", "1c", 0.5, 0.5, 0], ["Pd", "1b", 0, 0, 0.5], ["Pd", "1d", 0.5, 0.5, 0.5], ["Pd", "2e", 0, 0.5, 0.5], ["Pd", "2f", 0, 0.5, 0], ["Pd", "8r", 0.2486, 0.2486, 0.2443]], "relaxed_in": "r²SCAN", "starting_structure": "a calculated one from the Alexandria database"}, "ground_state": {"method": "r²SCAN", "program": "our DFT code", "energy_above_hull_meV_per_atom": 29, "magnetic_order": "ferromagnetic", "kind_of_order_is_decided_in_this_method": false}, "notes_on_the_results": {"notes": ["By Löwdin's projections, Nb's d orbitals hold 3.91 electrons, and dxy + dx²−y² − (dxz + dyz)/2 − dz² is −0.05, with z along the axis of Vzz. These counts move charge from anions to cations, so they compare only between sites with like neighbours, and to about 0.03 electron. A positive imbalance makes Vzz more positive, but uneven p orbitals, which aren't counted, often outweigh it.", "The gradient at Pd1, Pd2, Pd3, Pd4 and Pd5 is what is left of large parts that cancel. In our repeats of gradients over 0.3 × 10²¹ V/m² that passed our other checks, our DFT code's and VASP's sizes differed by over a quarter at 3 of 36 sites of Pd and 12 of 55 of Pt.", "At Mn, Pd1, Pd2, Pd3, Pd4 and Pd5, a coarser mesh of k-points may change the gradient by up to a quarter, or by 0.04 × 10²¹ V/m² where it is small.", "The remaining notes are on the crystal's structure and ground state.", "The magnetic order is undecided, since the lowest states are too close to rank with confidence."]}, "run_times": {"this_property": ["Our DFT code, r²SCAN single point with electric field gradients, 2 runs (16 atoms, spin-polarised): 59 s (392 k-points) and 97 s (768 k-points) on 16 vCPUs.", "Our DFT code, r²SCAN single point (16 atoms, 864 k-points, spin-polarised): 92 s on 16 vCPUs (AMD EPYC).", "Together these used 66 vCPU-minutes."]}}